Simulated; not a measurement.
{"material": "amorphous SiO₂/largely crystalline HfO₂ with an oxide layer of 75% Gd and 25% Ca", "family": "dipole layers between amorphous silica and largely crystalline hafnia", "design": {"dopant": "Gd", "codopant": "Ca", "share": 25}, "added_cations_1e14_per_cm2": {"Ca": 1.81, "Gd": 5.44}, "method": "Learned potentials made this structure. NEP89 quenched the two films, and PET-MAD relaxed them, and then, with every mass set to 25 u, melted the middle of the stack at 5000 K, held it at 3200 K for 4.5 ps, cooled it to 1400 K in 9 ps and then to 100 K, and relaxed it. r²SCAN in VASP at 420 eV (PAW, Γ point, dipole correction) then relaxed it for up to 12 steps, towards 0.12 eV/Å. Atoms tagged 0 stayed where the potentials put them, and those tagged 2 moved as one body. A threshold shift is the vacuum step of a blank, which is the same stack with a layer of HfO₂, less this stack's. The learned potential is poor for open 4f shells, so it melted Y in place of Gd, and only the DFT relaxation tells the two apart. There Gd is trivalent, with its 4f electrons held in the core, so their levels are left out of the gap. Our DFT code has no PAW file of Eu, Gd or Yb with 4f in the core, so VASP calculated these cells. The undoped ones are our DFT code's.", "check_against_measurements": "This method missed its check: for six elements, differences between mean shifts were 0.32 V off, where 0.25 was allowed and predicting no change gives 0.44. That supports a large change's direction, and not its size. The other quantities are unchecked. No measured shift was compared for Ca. Measured with Gd alone, in other stacks: about −0.35 V from a cap of unknown dose, though +0.11 V without the gate's silicon overlayer (Caraveo-Frescas et al., Applied Physics Letters, 2012).", "limits": "There is no silicon channel, gate metal or fixed charge, and the layer was put at the interface by hand. The potentials have no explicit long-range electrostatics. PET-MAD's energies favour large dipoles more than r²SCAN's do, so it probably exaggerates differences between layers. The slab's free faces can set its gap. The melt's height is fixed by an assumed volume for each oxide, which the added thickness mostly repeats.", "note": "This is one small glass. Its step scatters from glass to glass by 0.6 to 1.2 V, depending on the layer, so only the mean of many is a prediction. A state's shares are of its weight inside VASP's PAW spheres, and another division would give other shares.", "zero_of_the_shifts": "The blank only adds HfO₂ to HfO₂, which should shift nothing, yet its vacuum step lies 0.26 ± 0.05 V from that of the stack with no layer, for an unknown cause. So the zero of these shifts is unsure by about that much, and those from the blank were mostly more negative than the measured ones.", "threshold_shift_of_all_cells_V": {"mean": -0.67, "standard_error": 0.079, "cells": 127, "mean_from_the_stack_with_no_layer": -0.409}, "r2SCAN": {"vacuum_step_hafnia_less_silica_eV": -1.251, "slab_gap_eV": 4.276, "highest_filled_state_shares": {"Si": 0.0, "O": 0.94, "Hf": 0.06, "Ca": 0.0, "Gd": 0.0}, "lowest_empty_state_shares": {"Si": 0.02, "O": 0.19, "Hf": 0.57, "Ca": 0.02, "Gd": 0.19}, "threshold_shift_V": -0.354, "largest_force_left_eV_per_angstrom": 0.238, "dopants": {"Ca": {"effective_coordination_number": 4.76, "oxygen_bond_angstrom": 2.354, "share_of_its_oxygens_on_Si": 0.6, "share_of_its_oxygens_on_Hf": 0.5}, "Gd": {"effective_coordination_number": 5.44, "oxygen_bond_angstrom": 2.305, "share_of_its_oxygens_on_Si": 0.44, "share_of_its_oxygens_on_Hf": 0.67}}, "Si_O_Si_bridges": 42, "oxygens_on_one_Si": 13, "O_O_bonds": 0}, "structure_from_the_learned_potentials": {"cell_angstrom": [10.5, 10.5, 29.0], "elements": "Si Si O O Si O O Si O Si Si Si O O O O Si Si O O O O Si O O O O O Si O Si O O O O O Si O Si O Si O O O O O O O O O Si O Si Si Si Si O Si O O O O O Si Si O O O O O O Si O Hf O Hf O O O O O O O O O Hf O Hf Hf O O O O O O Hf Hf O Hf Hf O O O O O O Hf Hf O Hf Hf Hf O O Hf O Hf O O Hf O Hf O O Hf Hf O Hf O O O O O O Hf O O O O Hf O Hf O O O Ca O O Ca Gd O O O Gd Gd O Gd Gd O Gd O O O", "tags": "0110000100011010001011010101101001010110101110000001011100011110110101012221211111212112122112121111211222211121222122222222121122211122112211111111111111111111111", "positions_angstrom": [[4.136, 7.156, 6.533], [7.734, 0.605, 11.973], [8.83, 4.597, 11.151], [8.192, 3.64, 8.851], [0.783, 10.255, 6.185], [3.46, 0.611, 9.217], [5.888, 6.121, 8.752], [2.719, 6.381, 10.94], [10.328, 5.417, 8.13], [1.398, 2.364, 6.678], [1.23, 7.497, 6.104], [7.071, 6.706, 14.128], [8.568, 9.937, 11.226], [1.045, 3.868, 6.254], [3.076, 4.777, 11.006], [9.166, 0.664, 9.05], [3.33, 0.616, 7.61], [4.938, 7.411, 9.148], [5.863, 5.592, 14.15], [4.761, 0.127, 7.07], [4.907, 1.986, 13.58], [7.997, 6.566, 12.731], [5.347, 4.935, 7.73], [3.481, 0.362, 11.904], [4.253, 4.158, 8.639], [6.532, 8.231, 14.318], [7.31, 9.97, 7.286], [1.439, 6.415, 9.972], [10.019, 9.182, 10.815], [4.71, 5.647, 6.414], [8.549, 3.188, 10.364], [0.608, 2.029, 8.06], [0.932, 1.259, 5.55], [0.557, 10.276, 10.135], [3.703, 7.352, 8.092], [5.705, 4.513, 11.037], [5.804, 9.42, 7.354], [4.234, 2.501, 10.777], [8.936, 5.249, 12.634], [8.168, 1.87, 6.904], [0.199, 1.295, 9.537], [9.794, 10.191, 6.781], [7.55, 2.138, 11.208], [6.185, 0.138, 12.244], [2.262, 6.85, 12.432], [0.265, 6.257, 5.661], [1.03, 7.616, 7.734], [5.348, 8.243, 6.286], [2.071, 10.156, 7.203], [5.714, 8.797, 8.858], [7.937, 3.423, 7.278], [9.997, 2.476, 10.524], [8.584, 0.428, 7.528], [3.178, 1.296, 10.6], [4.379, 4.038, 10.291], [1.42, 6.186, 13.674], [6.418, 3.913, 7.101], [10.377, 4.962, 6.568], [2.784, 7.264, 5.676], [4.089, 7.202, 10.543], [0.205, 8.784, 12.214], [8.255, 4.124, 13.592], [8.423, 1.002, 13.395], [0.256, 6.779, 8.898], [4.754, 0.474, 12.971], [0.067, 5.358, 13.034], [2.973, 2.084, 6.98], [9.82, 7.854, 9.768], [0.846, 8.879, 5.334], [0.958, 7.369, 14.69], [8.918, 4.305, 6.323], [9.746, 1.121, 14.387], [3.597, 0.174, 23.602], [10.217, 7.171, 22.139], [6.083, 1.922, 21.838], [9.071, 5.451, 19.251], [6.081, 5.421, 21.846], [4.719, 7.131, 20.027], [3.699, 7.155, 15.832], [2.424, 5.436, 17.462], [5.438, 3.724, 16.227], [4.839, 5.496, 17.959], [0.832, 8.92, 21.846], [8.353, 7.191, 18.155], [0.83, 5.422, 21.852], [5.013, 8.732, 15.688], [9.964, 3.771, 19.929], [2.304, 1.922, 23.23], [8.956, 8.828, 19.431], [8.846, 3.67, 23.607], [8.806, 1.927, 21.643], [2.668, 3.248, 16.246], [4.739, 3.671, 19.954], [3.559, 1.929, 21.646], [2.298, 0.143, 19.049], [10.217, 3.672, 22.136], [3.496, 1.906, 19.57], [2.37, 5.093, 14.388], [1.242, 3.672, 17.556], [6.068, 3.575, 18.238], [6.082, 8.921, 21.843], [8.241, 10.215, 17.88], [8.028, 3.576, 17.709], [3.558, 8.92, 21.65], [3.595, 3.671, 23.605], [8.804, 5.421, 21.65], [2.303, 5.42, 23.235], [6.181, 0.033, 18.33], [9.962, 7.108, 20.057], [3.462, 8.948, 19.558], [2.303, 8.92, 23.234], [0.806, 10.461, 17.667], [8.846, 0.174, 23.597], [8.844, 7.172, 23.609], [7.552, 8.92, 23.231], [10.056, 0.025, 19.869], [10.22, 0.172, 22.13], [6.404, 3.67, 23.656], [3.554, 5.421, 21.649], [7.554, 1.922, 23.227], [3.594, 7.171, 23.604], [4.97, 0.172, 22.132], [6.407, 0.174, 23.656], [1.154, 3.67, 23.662], [3.394, 5.529, 19.401], [7.552, 5.42, 23.234], [6.882, 8.846, 19.445], [3.847, 5.046, 15.972], [1.157, 0.173, 23.657], [1.154, 7.174, 23.666], [6.404, 7.172, 23.659], [0.295, 1.889, 17.764], [4.729, 0.17, 20.034], [5.866, 10.492, 16.328], [4.966, 3.671, 22.131], [8.806, 8.918, 21.648], [7.048, 5.291, 19.26], [10.4, 8.68, 17.705], [0.832, 1.923, 21.843], [4.967, 7.169, 22.133], [6.838, 1.796, 19.076], [6.276, 7.086, 18.571], [6.409, 7.726, 16.722], [4.589, 8.951, 17.956], [4.623, 1.843, 17.992], [4.296, 1.66, 15.79], [9.677, 2.453, 15.271], [2.012, 9.696, 16.295], [1.021, 3.075, 12.289], [8.446, 8.548, 16.235], [2.288, 3.588, 19.272], [4.175, 10.0, 14.164], [9.905, 10.179, 15.202], [1.649, 7.424, 16.866], [6.142, 3.733, 12.948], [2.332, 7.351, 19.114], [8.982, 1.921, 19.226], [1.312, 9.536, 13.854], [10.258, 5.074, 17.384], [8.734, 4.307, 15.844], [1.702, 1.907, 10.508], [8.254, 6.451, 15.262], [0.629, 1.154, 13.478]]}, "structure_after_r2SCAN": {"cell_angstrom": [10.5, 10.5, 29.0], "elements": "Si Si O O Si O O Si O Si Si Si O O O O Si Si O O O O Si O O O O O Si O Si O O O O O Si O Si O Si O O O O O O O O O Si O Si Si Si Si O Si O O O O O Si Si O O O O O O Si O Hf O Hf O O O O O O O O O Hf O Hf Hf O O O O O O Hf Hf O Hf Hf O O O O O O Hf Hf O Hf Hf Hf O O Hf O Hf O O Hf O Hf O O Hf Hf O Hf O O O O O O Hf O O O O Hf O Hf O O O Ca O O Ca Gd O O O Gd Gd O Gd Gd O Gd O O O", "tags": "0110000100011010001011010101101001010110101110000001011100011110110101012221211111212112122112121111211222211121222122222222121122211122112211111111111111111111111", "positions_angstrom": [[4.136, 7.156, 6.533], [7.831, 0.545, 11.949], [8.818, 4.582, 11.012], [8.192, 3.64, 8.851], [0.783, 10.255, 6.185], [3.46, 0.611, 9.217], [5.888, 6.121, 8.752], [2.725, 6.399, 10.93], [10.328, 5.417, 8.13], [1.398, 2.364, 6.678], [1.23, 7.497, 6.104], [6.87, 6.59, 13.911], [8.636, 9.891, 11.184], [1.045, 3.868, 6.254], [3.09, 4.797, 11.007], [9.166, 0.664, 9.05], [3.33, 0.616, 7.61], [4.938, 7.411, 9.148], [5.687, 5.428, 14.09], [4.761, 0.127, 7.07], [4.945, 1.829, 13.419], [7.679, 6.401, 12.463], [5.347, 4.935, 7.73], [3.535, 0.236, 11.788], [4.253, 4.158, 8.639], [6.27, 8.076, 14.018], [7.31, 9.97, 7.286], [1.442, 6.426, 9.97], [10.068, 9.148, 10.752], [4.71, 5.647, 6.414], [8.566, 3.138, 10.328], [0.608, 2.029, 8.06], [0.932, 1.259, 5.55], [0.592, 10.243, 10.048], [3.703, 7.352, 8.092], [5.734, 4.484, 10.948], [5.804, 9.42, 7.354], [4.204, 2.508, 10.81], [8.82, 5.243, 12.472], [8.168, 1.87, 6.904], [0.22, 1.286, 9.535], [9.794, 10.191, 6.781], [7.58, 2.081, 11.201], [6.297, 0.02, 12.204], [2.27, 6.883, 12.421], [0.265, 6.257, 5.661], [1.03, 7.616, 7.734], [5.348, 8.243, 6.286], [2.071, 10.156, 7.203], [5.714, 8.797, 8.858], [7.937, 3.423, 7.278], [10.008, 2.438, 10.539], [8.584, 0.428, 7.528], [3.168, 1.287, 10.592], [4.365, 4.036, 10.276], [1.268, 6.201, 13.552], [6.418, 3.913, 7.101], [10.377, 4.962, 6.568], [2.784, 7.264, 5.676], [4.094, 7.222, 10.545], [0.274, 8.717, 12.118], [8.243, 4.044, 13.422], [8.597, 0.927, 13.358], [0.256, 6.779, 8.898], [4.821, 0.321, 12.832], [-0.075, 5.462, 12.852], [2.973, 2.084, 6.98], [9.796, 7.836, 9.723], [0.846, 8.879, 5.334], [0.783, 7.4, 14.527], [8.918, 4.305, 6.323], [9.998, 1.112, 14.251], [3.681, -0.068, 23.243], [10.3, 6.93, 21.779], [6.167, 1.681, 21.479], [9.116, 5.208, 18.974], [6.164, 5.18, 21.486], [4.818, 6.894, 19.682], [3.708, 6.951, 15.592], [2.618, 5.157, 17.197], [5.712, 3.525, 15.979], [4.984, 5.305, 17.604], [0.915, 8.678, 21.487], [8.435, 6.961, 17.795], [0.913, 5.181, 21.492], [4.941, 8.575, 15.531], [10.078, 3.586, 19.627], [2.388, 1.681, 22.871], [9.066, 8.609, 19.11], [8.929, 3.429, 23.248], [8.89, 1.686, 21.284], [2.927, 3.108, 15.817], [4.821, 3.488, 19.612], [3.643, 1.687, 21.287], [2.399, -0.088, 18.681], [10.3, 3.43, 21.776], [3.523, 1.642, 19.225], [2.093, 5.035, 14.3], [1.418, 3.466, 17.054], [6.214, 3.396, 17.981], [6.165, 8.679, 21.484], [8.322, 10.029, 17.607], [8.235, 3.543, 17.534], [3.641, 8.678, 21.29], [3.678, 3.43, 23.246], [8.887, 5.179, 21.291], [2.386, 5.179, 22.876], [6.276, -0.15, 18.06], [10.04, 6.879, 19.708], [3.508, 8.725, 19.229], [2.386, 8.679, 22.874], [0.905, 10.243, 17.182], [8.929, -0.067, 23.238], [8.928, 6.93, 23.249], [7.636, 8.678, 22.872], [10.15, -0.224, 19.582], [10.304, -0.07, 21.771], [6.488, 3.429, 23.297], [3.638, 5.179, 21.289], [7.637, 1.681, 22.868], [3.678, 6.929, 23.244], [5.053, -0.069, 21.773], [6.49, -0.068, 23.297], [1.238, 3.428, 23.303], [3.529, 5.266, 19.074], [7.635, 5.179, 22.874], [6.997, 8.637, 19.121], [4.08, 4.91, 15.694], [1.24, -0.069, 23.297], [1.238, 6.932, 23.307], [6.487, 6.931, 23.3], [0.513, 1.696, 17.412], [4.823, -0.072, 19.701], [5.989, 10.287, 16.078], [5.05, 3.43, 21.772], [8.89, 8.676, 21.289], [7.102, 5.133, 19.007], [10.476, 8.506, 17.402], [0.916, 1.682, 21.484], [5.05, 6.928, 21.773], [6.987, 1.629, 18.72], [6.368, 6.907, 18.248], [6.45, 7.563, 16.402], [4.692, 8.743, 17.675], [4.75, 1.637, 17.733], [4.473, 1.484, 15.574], [10.044, 2.577, 14.933], [2.245, 9.454, 15.998], [1.029, 3.121, 12.362], [8.505, 8.435, 15.942], [2.385, 3.287, 18.828], [4.177, 9.868, 13.999], [10.162, 10.31, 15.251], [1.576, 7.019, 16.632], [6.146, 3.569, 12.814], [2.441, 7.102, 18.818], [9.162, 1.7, 18.898], [1.649, 9.434, 13.618], [10.501, 4.993, 17.038], [8.85, 4.313, 15.615], [1.697, 1.894, 10.522], [8.186, 6.373, 14.908], [0.828, 1.024, 13.3]]}, "run_times": ["melt and quench of 2 cells with the learned potential PET-MAD, 64 runs (163 atoms): 2,271 to 5,568 s each on 4 vCPUs (AMD EPYC, Intel Xeon).", "r²SCAN relaxation in VASP, 127 runs (163 atoms): 936 to 10,244 s each on 16 vCPUs (AMD EPYC, Intel Xeon).", "HSE06 single point in VASP, 4 runs (163 atoms): 1,462 to 2,427 s each on 16 vCPUs (AMD EPYC, Intel Xeon)."]}